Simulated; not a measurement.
{"formula": "K2ZrF6", "space_group": "C2/c", "property": "lattice thermal conductivity", "of": {"temperature_K": 300}, "method": {"name": "the phonons' Boltzmann equation with three-phonon, four-phonon and isotope scattering, and wave-like tunnelling between branches, on forces from r²SCAN", "program": "The DFT code, phono3py 4.13 and FourPhonon 1.3, with our own scripts for the force constants", "known_error": "In our test of r²SCAN near 300 K on 7 crystals with such strongly damped phonons, it was typically a factor of 1.4 from the measured value, and mostly too low."}, "notes": ["The conductivity is a mean over directions, for the perfect lattice as it is at 0 K, whether or not that survives to this temperature.", "The force constants were fitted to the forces in 78 randomly displaced supercells, with Born charges found by perturbation theory with r²SCAN.", "The strongest bonds set the cubic forces' share, which says little of a loosely held atom.", "The carriers' medians are weighted by the heat that each mode carries, and that of the free path needn't be the product of the other two. These medians follow whichever modes still carry the heat, so more scattering can raise them.", "Branches are counted from the lowest at each wavevector.", "The phonons' mesh has 490 wavevectors, and a listed mode's share of the heat is that of all its equivalent wavevectors together. The modes nearest Γ also stand for the longer waves that the mesh misses, so their shares, and those of the lowest frequencies, depend on the mesh. The four-phonon rates are sampled at random, so the lifetime and share of a mode that is scattered mostly that way can be far off.", "Tunnelling between branches is in the conductivity, and is left out of the shares of the heat and of the medians.", "An element's sites are numbered in the order in which the structure lists them.", "Wavevectors q are in the reciprocal axes of the conventional cell. After ≡ comes the shortest equivalent one.", "The remaining notes are on the crystal's structure and ground state.", "The gap of a halide in r²SCAN is typically 25 to 35% too narrow, by our tests."], "caution": "Some of these results are doubtful; see the notes after them.", "structure": {"cell": {"a": 6.554, "b": 11.377, "c": 6.937, "beta": 90.96}, "sites": [["K", "8f", 0.0235, 0.157, 0.0031], ["Zr", "4e", 0, 0.4529, 0.25], ["F", "8f", 0.039, 0.4004, 0.9546], ["F", "8f", 0.1909, 0.307, 0.2796], ["F", "8f", 0.209, 0.015, 0.2851]], "relaxed_in": "r²SCAN", "starting_structure": "a measured one from the Crystallography Open Database"}, "values": {"conductivity_W_per_m_K": 1.2, "conductivity_by_axis_W_per_m_K": {"a": 1.4, "b": 0.92, "c": 1.5}, "principal_conductivities_W_per_m_K": [0.92, 1.3, 1.5], "isotopically_pure_conductivity_W_per_m_K": 1.2, "conductivity_in_100_nm_grains_W_per_m_K": 1.2, "conductivity_by_axis_within_one_100_nm_grain_W_per_m_K": {"a": 1.3, "b": 0.82, "c": 1.4}, "frequency_below_which_heat_is_carried_in_100_nm_grains_cm-1": {"50%": 65, "90%": 439}, "percent_of_heat_by_the_lowest_three_branches_in_100_nm_grains": 53, "lattice_thermal_diffusivity_mm2_per_s": 0.5, "isochoric_heat_capacity_MJ_per_m3_K": 2.5, "heat_carriers": {"median_free_path_nm": 3.6, "median_speed_km_per_s": 2.4, "median_lifetime_ps": 1.7, "percent_of_heat_capacity_that_carries_half_the_heat": 1.5}, "frequency_below_which_heat_is_carried_cm-1": {"50%": 55, "90%": 419}, "percent_of_heat_by_frequency_cm-1": {"0 to 50": 46, "50 to 100": 20, "100 to 150": 9, "150 to 200": 3, "200 to 250": 3, "250 to 300": 5, "300 to 350": 2, "350 to 400": 1, "400 to 450": 2, "450 to 500": 5, "over 500": 3}, "percent_of_heat_by_branch": {"1": 19, "2": 20, "3": 18, "4": 4, "5": 2, "6": 2, "7 to 54": 35}, "modes_that_carry_the_most_heat": [{"branch": 3, "at": "q = (0, 1/5, 0)", "equivalent_wavevectors": 2, "frequency_cm-1": 26, "speed_km_per_s": 4.3, "lifetime_ps": 16, "percent_of_heat": 3.5}, {"branch": 3, "at": "q = (1/7, 0, 0)", "equivalent_wavevectors": 2, "frequency_cm-1": 36, "speed_km_per_s": 4.9, "lifetime_ps": 7.8, "percent_of_heat": 3.0}, {"branch": 3, "at": "q = (1/7, 1/5, 0)", "equivalent_wavevectors": 4, "frequency_cm-1": 42, "speed_km_per_s": 4.4, "lifetime_ps": 4.8, "percent_of_heat": 2.4}, {"branch": 1, "at": "q = (0, 0, 1/7)", "equivalent_wavevectors": 2, "frequency_cm-1": 15, "speed_km_per_s": 2.4, "lifetime_ps": 18, "percent_of_heat": 1.6}, {"branch": 2, "at": "q = (1/7, 1/5, 0)", "equivalent_wavevectors": 4, "frequency_cm-1": 26, "speed_km_per_s": 2.7, "lifetime_ps": 8.1, "percent_of_heat": 1.5}, {"branch": 1, "at": "q = (1/7, 0, 0)", "equivalent_wavevectors": 2, "frequency_cm-1": 17, "speed_km_per_s": 2.5, "lifetime_ps": 15, "percent_of_heat": 1.5}, {"branch": 2, "at": "q = (0, 1/5, 0)", "equivalent_wavevectors": 2, "frequency_cm-1": 16, "speed_km_per_s": 2.6, "lifetime_ps": 17, "percent_of_heat": 1.5}, {"branch": 2, "at": "q = (0, 1/5, 1/7)", "equivalent_wavevectors": 4, "frequency_cm-1": 23, "speed_km_per_s": 2.5, "lifetime_ps": 8.5, "percent_of_heat": 1.2}], "heat_capacity_weighted_anharmonic_linewidth_percent_of_frequency": 5.9, "cubic_forces_at_classical_thermal_displacements_percent_of_harmonic": 18, "four_phonon_percent_of_heat_carrying_phonons_scattering": 18, "tunnelling_percent_of_conductivity": 33}, "ground_state": {"method": "r²SCAN", "program": "dft", "energy_above_hull_meV_per_atom": 0, "magnetic_order": "none"}, "notes_on_the_results": {"notes": ["The direction of the lowest principal value lies along b.", "The conductivity would be 17% higher without four-phonon scattering, and unchanged in the relaxation-time approximation.", "Our own correction for the longest sound waves, which phono3py's mesh samples poorly, gives 8% of the conductivity.", "The grains' walls are taken to scatter every phonon. The conductivity in grains includes 0.42 W/(m K) of tunnelling, which was calculated again with the walls' scattering added to the modes' widths. The values by axis within one grain include tunnelling.", "Tunnelling isn't calculated again for the mean values without four-phonon scattering and with one isotope of each element, but is held at 0.42 W/(m K).", "By the fitted force constants, the lowest optical mode at Γ is 60 cm⁻¹, with 72% of its kinetic energy on F (33% on F3 and 21% on F2), 17% on K and 11% on Zr; and the lowest mode of the waves that double the cell, at the zone-boundary point q = (1, 0, 0) ≡ (0, 1, 0), is 36 cm⁻¹, with 56% of its kinetic energy on F (31% on F3 and 19% on F1), 32% on Zr and 12% on K. Under 40 cm⁻¹ the fit can be off by tens of cm⁻¹, and can hide a weak instability. A mode can be low because its atoms are heavy, so these shares needn't show which atom is held most loosely.", "At 300 K its phonons are strongly damped. Heat then also shifts their frequencies, which is left out, and can change the value by a third or more.", "A separate calculation of its harmonic spectrum, by frozen waves, found no imaginary mode at its own wavevectors."]}, "run_times": {"this_property": ["Drawing of randomly displaced supercells: 2 s on 4 vCPUs (Intel Xeon).", "r²SCAN single point, 76 runs: from 5 s (72 atoms, 4 k-points) to 15 s (72 atoms, 2×2×2 k-mesh) on 16 vCPUs (AMD EPYC), summing to 12 min.", "r²SCAN single point, 6 runs (54 atoms, 4 k-points): 13 to 16 s each on 4 vCPUs (AMD EPYC), summing to 89 s.", "r²SCAN DFPT permittivity and Born charges with their ground state (18 atoms, 36 k-points, further k-points of its own for the field's response): 12 s on 16 vCPUs (AMD EPYC).", "phono3py and FourPhonon, phonon Boltzmann transport with three-phonon scattering and randomly sampled four-phonon processes, after a fit of force constants to given forces (18 atoms, 490 three-phonon q-points): 11 min on 16 vCPUs (AMD EPYC).", "Together these used 6.2 vCPU-hours."]}}